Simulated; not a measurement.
{"formula": "LiGaO2", "space_group": "Pna2_1", "property": "relaxed structure and ground state", "method": {"name": "LDA", "program": "dft", "in_general": "The crystal is relaxed with density functional theory in a plane-wave PAW code, using LDA, the local density approximation, with spin. DFT starts from a learned potential's guess (PET-MAD or PET-OMat) where that lies near the starting structure, and from the starting structure too where the guess goes far. A few collinear magnetic orders are tried wherever a moment survives, and the relaxation keeps the starting symmetry unless such an order lowers it. All this is at 0 K, for perfectly ordered crystals, without zero-point energy, spin–orbit coupling, a Hubbard U or long-range dispersion forces.", "caveats": ["Its PAW files were made for PBE, and in tests two programs' LDA formation energies typically differed by 0.01 eV per atom, and by 0.02 in oxides."]}, "values": {"volume_Å3_per_atom": 10.29, "density_g_per_cm3": 4.38, "formation_energy_eV_per_atom": -2.299, "band_gap_eV": 3.43, "least_direct_gap_eV": 3.43, "magnetic_order": "none"}, "structure": {"cell": {"a": 5.331, "b": 6.256, "c": 4.939}, "sites": [["Li", "4a", 0.082, 0.1243, 0], ["Ga", "4a", 0.0842, 0.6261, -0.0035], ["O", "4a", 0.0718, 0.6152, 0.6239], ["O", "4a", 0.0888, 0.1353, 0.6083]], "relaxed_in": "LDA", "starting_structure": "a measured one from the Crystallography Open Database", "before_relaxation": {"space_group": "Pna2_1", "cell": {"a": 5.395, "b": 6.367, "c": 5.005}, "sites": [["Li", "4a", 0.082, 0.128, 0], ["Ga", "4a", 0.0823, 0.6263, 0.01], ["O", "4a", 0.0682, 0.6117, 0.6405], ["O", "4a", 0.0931, 0.1376, 0.6163]]}}, "measured": ["Measured at an unlisted temperature: a = 5.395 Å, b = 6.367 Å and c = 5.005 Å (Inorganic Materials (USSR) 37, 281, 2001; COD 1526802). The relaxed volume is 4.2% smaller. In the measured cell, the relaxed fractional coordinates put every atom within 0.06 Å of its measured place."], "notes_on_the_results": {"notes": ["Relaxed LiGaO₂: space group Pna2_1, 16 atoms in the primitive cell, 10.29 Å³ per atom, 4.38 g/cm³", "Neighbours: Li has 4 O (1 at 1.92, 2 at 1.94 and 1 at 1.95 Å) [LiO₄ tetrahedron, angles 107 to 115°]. Ga has 4 O (2 at 1.83 and 2 at 1.84 Å) [GaO₄ tetrahedron]. O1 has 2 Ga at 1.83 and 1.84 Å and 2 Li at 1.92 and 1.95 Å. O2 has 2 Ga at 1.83 and 1.84 Å and 2 Li at 1.94 Å. The shortest Li–Ga distance is 3.03 Å, Li–Li 3.05 Å and Ga–Ga 3.06 Å.", "Formation energy: −2.299 eV per atom, from bcc Li (space group Im-3m), α-Ga (space group Cmce) and O₂ molecules.", "Magnetism: no moments survive from a start with parallel spins.", "Band gap (LDA): 3.43 eV, direct, at Γ."]}, "run_times": {"this_calculation": ["LDA single point, 2 runs (16 atoms): 12 s (72 k-points, spin-polarised) and 18 s (240 k-points) on 4 vCPUs (AMD EPYC).", "LDA relaxation (16 atoms, 72 k-points, 5 steps): 21 s on 4 vCPUs (AMD EPYC).", "LDA single point with band energies, 2 runs (16 atoms, 72 k-points): 14 s (bands at 4 k-points) and 32 s (bands at 90 k-points) on 4 vCPUs (AMD EPYC).", "Together these used 6.5 vCPU-minutes."]}}